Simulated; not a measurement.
{"molecule": "Si(OH)3(OEt)", "what": "How ethoxytrihydroxysilane ionises, takes up an electron and breaks into ions, in the gas", "formula": "C2H8O4Si", "ligands": {"OH": "hydroxo", "OEt": "ethoxo"}, "about": "Each species is calculated as one molecule in vacuum, in its lowest form found. Molecules are chosen to fill series, and some have never been made.", "series": ["The ions of Si(OEt)X3, in the gas", "The ions of Si(OH)3X, in the gas", "The ions of Si(OH)ₙ(OEt), in the gas", "The ions of Si(OH)₄₋ₙ(OEt)ₙ, in the gas", "Ions by the loss of X from Si(OEt)X3, in the gas", "Ions by the loss of OH from Si(OH)3X, in the gas", "Ions by the loss of OH from Si(OH)ₙ(OEt), in the gas", "Ions by the loss of OH from Si(OH)₄₋ₙ(OEt)ₙ, in the gas", "Ions by the loss of OEt from Si(OEt)X3, in the gas", "Ions by the loss of X from Si(OH)3X, in the gas", "Ions by the loss of OEt from Si(OH)ₙ(OEt), in the gas", "Ions by the loss of OEt from Si(OH)₄₋ₙ(OEt)ₙ, in the gas"], "method": {"program": "PySCF 2.15.1, with density fitting. Our own code converges most of its orbitals, by direct minimisation, moves the atoms, and does some of its sums in a faster order.", "structures": "Relaxed in ωB97X-D3(BJ) and def2-TZVP (def2-SVP on C and H past 12 atoms), with core potentials beyond Kr, and with diffuse s and p functions for an anion. Differences of its forces gave the harmonic vibrations. Hirshfeld's charges and spins rest on spherical, spin-restricted Hartree–Fock atoms in their ground configurations, with fractional fillings.", "search": "A neutral's shapes, conformers and spins were searched with the learned potential OrbMol-v2, and then with DFT. Each ion was relaxed in its likely spins, first in def2-SVP, from the neutral's structure, from forms that the potential proposed and, with up to 8 atoms, from stretched and bent ones. It's the lowest form that any start reached, even if its bonds changed. Other isomers weren't searched for, and may lie lower.", "energies": "Differences of single points on those structures, with all electrons and scalar relativity (X2C), in x2c-TZVPPall with diffuse s, p and d functions (on H, x2c-TZVPall with a diffuse s). Each electronic state is the lowest found in ωB97X-D3(BJ), and the other methods start from it. Open shells are unrestricted, and so is a singlet where that was found to lower it. The main method is ωB97M-V, whose VV10 term is added after convergence, and B2GP-PLYP is a double hybrid. Each species has the spin that is lowest in ωB97M-V, unless all three other functionals put another lower. PBE0, and r²SCAN more so, tend to spread a hole or an extra electron too widely, which makes such ions too stable. An anion counts only if it holds its electron, in ωB97M-V and at its own structure, since the energy of one that doesn't depends on the basis.", "CCSD(T)": "On BHandHLYP's determinant of the same state, in x2c-QZVPPall with diffuse s to f functions (on H, x2c-TZVPPall with diffuse s and p). The empty orbitals are cut to the natural ones with fillings over about 10⁻⁴, and MP2 adds the rest. The valence is correlated, with the outer core of groups 1 to 12 and the filled d shell of groups 13 and 14. It isn't extrapolated to a complete basis.", "shared_terms": "Every method's value includes the same spin–orbit shift, from two-component X2C with Boettger's screening, in a split-valence basis, with 30% exact and 70% non-collinear Slater exchange, whose spin part is scaled where a transition metal's spin would otherwise change. In tests that scaling itself lowered a state by up to 0.14 eV (2% of an ionisation energy), and which states had it isn't recorded. The shift can also miss much of a degenerate level's lowering, which matters most in small radicals of heavy metals. Adiabatic values and thresholds are for 0 K, with the same unscaled zero-point energies. Vertical ones have none. An affinity is positive where the anion lies below the neutral.", "neutrals_whose_search_was_refined_in_PBE0-D3(BJ)_in_dft": ["OH", "Si(OH)3", "OEt"]}, "checks_against_measurements": ["On 58 measured vertical ionisation energies of main-group molecules (all closed-shell, and mostly halides, hydrides and organics), ωB97M-V is off by a mean of 0.14 eV (1.3%), which passes the limit of 3% that was set beforehand, as do its trends. It had no case like this one, so this counts as unchecked.", "On 34 measured adiabatic ionisation energies of main-group molecules (mostly small hydrides, halides and alkyls, and none of Ga, In, Sn or Zn), ωB97M-V is off by a mean of 0.16 eV (1.6%), which passes the limit of 3% that was set beforehand, as do its trends. It had no case like this one, so this counts as unchecked.", "On 16 measured thresholds of dissociative ionisation (of halomethanes, three hydrides and three carbonyls), ωB97M-V is off by a mean of 0.25 eV (2.1%), which passes the limit of 3% that was set beforehand, as do its trends. It had no case like this one, so this counts as unchecked.", "Vertical affinities and the other thresholds have no check of their own."], "check_of_the_search": "120 of these molecules, of up to 25 atoms, were drawn at random and calculated again from other starts, with twice the search. Of 63 main-group ones, 59 kept their ionisation energies and adiabatic affinity within 0.05 eV (about 0.5% of an ionisation energy), and in 1 a value changed by over 0.2 eV or only one search found the ion. Of 57 with a transition metal, 54 kept their ionisation energies and adiabatic affinity within 0.05 eV (about 0.5% of an ionisation energy), and in none a value changed by over 0.2 eV or only one search found the ion.", "check_in_a_second_code": "Psi4 1.11 repeated ωB97M-V's single points for 56 small molecules drawn at random, from its own first guess and with no search for the electronic state. Of 99 adiabatic ionisation energies and affinities, 88 agree within 0.02 eV (about 0.2% of an ionisation energy, or 1% of an affinity), and 9 differ by over 0.1 eV. In 8 of those Psi4's total energies are the higher, as they would be if it stopped in a higher state. The median difference is 0.3 meV. ", "doubts": ["Some of these results are doubtful; see the notes after them."], "ionisation": {"vertical_ionisation_energy": {"eV": {"ωB97M-V": 10.65, "PBE0-D3(BJ)": 10.37, "r²SCAN-D4": 10.04, "B2GP-PLYP-D3(BJ)": 10.78, "CCSD(T)": 10.86}, "agreement": "They agree on its sign, and span 0.82 eV (8% of ωB97M-V's).", "of_which_eV": {"spin–orbit": 0.0}}, "adiabatic_ionisation_energy": {"eV": {"ωB97M-V": 9.69, "PBE0-D3(BJ)": 9.53, "r²SCAN-D4": 9.37, "B2GP-PLYP-D3(BJ)": 9.76, "CCSD(T)": 9.87}, "agreement": "They agree on its sign, and span 0.50 eV (5% of ωB97M-V's).", "of_which_eV": {"zero-point": -0.08, "spin–orbit": 0.0}}, "the_ion's_relaxation_from_the_neutral's_structure_in_ωB97M-V_eV": -0.87, "the_orbital_that_is_emptied_in_ωB97M-V": {"percent_on": {"O 2p": 71, "C 2p": 18, "H 1s": 7}, "rms_radius_Å": 1.6, "without_that_electron_it_is_a": "doublet"}}, "attachment": {"notes": ["At the neutral's structure, Si(OH)3(OEt)⁻ isn't bound in these calculations, so no vertical affinity is given.", "The lowest form found of Si(OH)3(OEt)⁻ doesn't hold its electron in ωB97M-V."]}, "breaking": {"a_threshold_is": "The least energy that an electron has to bring, for two parts at rest in their lowest forms. An ion can appear later than that, since no barrier or rate of breaking is calculated, and attachment happens only at the molecule's resonances, which aren't calculated either. A negative threshold means that the step gives out energy. To break a bond into neutrals or an ion pair, an electron usually has to excite the molecule first, which can take several eV more than the energy given. Only the breaks that are listed were calculated, and another, such as one within a ligand or the loss of H2 or HX, may need less.", "breaks": [{"parts": [{"species": "Si(OH)2(OEt)", "name": "ethoxodihydroxosilicon", "spins": {"Si(OH)2(OEt)": "doublet", "Si(OH)2(OEt)⁺": "singlet", "Si(OH)2(OEt)⁻": "singlet"}, "in_ωB97M-V_eV": {"adiabatic ionisation energy": 6.24, "adiabatic electron affinity": 1.5}}, {"species": "OH", "name": "hydroxyl radical", "spins": {"OH": "doublet", "OH⁺": "triplet", "OH⁻": "singlet"}, "in_ωB97M-V_eV": {"adiabatic ionisation energy": 12.98, "adiabatic electron affinity": 1.7}}], "thresholds": [{"bond dissociation energy at 0 K": "Si(OH)3(OEt) → Si(OH)2(OEt) + OH", "eV": {"ωB97M-V": 5.92, "PBE0-D3(BJ)": 5.63, "r²SCAN-D4": 5.61, "B2GP-PLYP-D3(BJ)": 5.82, "CCSD(T)": 5.93}, "agreement": "They agree on its sign, and span 0.32 eV (5% of ωB97M-V's).", "of_which_eV": {"zero-point": -0.2, "spin–orbit": 0.0}}, {"dissociative ionisation": "e⁻ + Si(OH)3(OEt) → Si(OH)2(OEt)⁺ + OH + 2 e⁻", "eV": {"ωB97M-V": 12.16, "PBE0-D3(BJ)": 12.08, "r²SCAN-D4": 12.1, "B2GP-PLYP-D3(BJ)": 12.13, "CCSD(T)": 12.28}, "agreement": "They agree on its sign, and span 0.20 eV (2% of ωB97M-V's).", "of_which_eV": {"zero-point": -0.16, "spin–orbit": 0.0}, "dissociation_energy_of_Si(OH)3(OEt)⁺_into_these_in_ωB97M-V_eV": 2.47}, {"dissociative ionisation": "e⁻ + Si(OH)3(OEt) → Si(OH)2(OEt) + OH⁺ + 2 e⁻", "eV": {"ωB97M-V": 18.9, "PBE0-D3(BJ)": 18.58, "r²SCAN-D4": 18.61, "B2GP-PLYP-D3(BJ)": 18.75, "CCSD(T)": 18.85}, "agreement": "They agree on its sign, and span 0.32 eV (2% of ωB97M-V's).", "of_which_eV": {"zero-point": -0.24, "spin–orbit": 0.0}, "dissociation_energy_of_Si(OH)3(OEt)⁺_into_these_in_ωB97M-V_eV": 9.2}, {"dissociative attachment": "e⁻ + Si(OH)3(OEt) → Si(OH)2(OEt)⁻ + OH", "eV": {"ωB97M-V": 4.42, "PBE0-D3(BJ)": 4.37, "r²SCAN-D4": 4.45, "B2GP-PLYP-D3(BJ)": 4.54, "CCSD(T)": 4.53}, "agreement": "They agree on its sign, and span 0.17 eV (4% of ωB97M-V's).", "of_which_eV": {"zero-point": -0.25, "spin–orbit": 0.0}}, {"dissociative attachment": "e⁻ + Si(OH)3(OEt) → Si(OH)2(OEt) + OH⁻", "eV": {"ωB97M-V": 4.22, "PBE0-D3(BJ)": 4.05, "r²SCAN-D4": 4.0, "B2GP-PLYP-D3(BJ)": 4.08, "CCSD(T)": 4.15}, "agreement": "They agree on its sign, and span 0.22 eV (5% of ωB97M-V's).", "of_which_eV": {"zero-point": -0.2, "spin–orbit": 0.0}}, {"ion pair": "e⁻ + Si(OH)3(OEt) → Si(OH)2(OEt)⁺ + OH⁻ + e⁻", "eV": {"ωB97M-V": 10.46, "PBE0-D3(BJ)": 10.5, "r²SCAN-D4": 10.49, "B2GP-PLYP-D3(BJ)": 10.39, "CCSD(T)": 10.5}, "agreement": "They agree on its sign, and span 0.11 eV (1% of ωB97M-V's).", "of_which_eV": {"zero-point": -0.15, "spin–orbit": 0.0}}]}, {"parts": [{"species": "Si(OH)3", "name": "trihydroxosilicon", "spins": {"Si(OH)3": "doublet", "Si(OH)3⁺": "singlet", "Si(OH)3⁻": "singlet"}, "in_ωB97M-V_eV": {"adiabatic ionisation energy": 6.6, "adiabatic electron affinity": 1.44}}, {"species": "OEt", "name": "ethoxyl radical", "spins": {"OEt": "doublet", "OEt⁺": "singlet", "OEt⁻": "singlet"}, "in_ωB97M-V_eV": {"adiabatic ionisation energy, to OEt⁺ (rearranged)": 6.28, "adiabatic electron affinity": 1.55}, "notes": ["OEt⁺ has 1 stretched or broken C–H bond (1.89 Å) and 1 new O–H contact at a bonding distance (0.98 Å).", "In the search's def2-SVP, the lowest form with the neutral's bonds is a triplet 3.9 eV higher, which may not be a minimum."]}], "thresholds": [{"bond dissociation energy at 0 K": "Si(OH)3(OEt) → Si(OH)3 + OEt", "eV": {"ωB97M-V": 5.31, "PBE0-D3(BJ)": 4.98, "r²SCAN-D4": 4.92, "B2GP-PLYP-D3(BJ)": 5.29, "CCSD(T)": 5.4}, "agreement": "They agree on its sign, and span 0.48 eV (9% of ωB97M-V's).", "of_which_eV": {"zero-point": -0.24, "spin–orbit": 0.0}}, {"dissociative ionisation": "e⁻ + Si(OH)3(OEt) → Si(OH)3⁺ + OEt + 2 e⁻", "eV": {"ωB97M-V": 11.9, "PBE0-D3(BJ)": 11.79, "r²SCAN-D4": 11.78, "B2GP-PLYP-D3(BJ)": 11.97, "CCSD(T)": 12.1}, "agreement": "They agree on its sign, and span 0.32 eV (3% of ωB97M-V's).", "of_which_eV": {"zero-point": -0.19, "spin–orbit": 0.0}, "dissociation_energy_of_Si(OH)3(OEt)⁺_into_these_in_ωB97M-V_eV": 2.21}, {"dissociative ionisation": "e⁻ + Si(OH)3(OEt) → Si(OH)3 + OEt⁺ (rearranged) + 2 e⁻", "eV": {"ωB97M-V": 11.58, "PBE0-D3(BJ)": 11.38, "r²SCAN-D4": 11.36, "B2GP-PLYP-D3(BJ)": 11.57, "CCSD(T)": 11.72}, "agreement": "They agree on its sign, and span 0.36 eV (3% of ωB97M-V's).", "of_which_eV": {"zero-point": -0.12, "spin–orbit": 0.0}, "dissociation_energy_of_Si(OH)3(OEt)⁺_into_these_in_ωB97M-V_eV": 1.89}, {"dissociative attachment": "e⁻ + Si(OH)3(OEt) → Si(OH)3⁻ + OEt", "eV": {"ωB97M-V": 3.87, "PBE0-D3(BJ)": 3.78, "r²SCAN-D4": 3.83, "B2GP-PLYP-D3(BJ)": 4.04, "CCSD(T)": 4.04}, "agreement": "They agree on its sign, and span 0.26 eV (7% of ωB97M-V's).", "of_which_eV": {"zero-point": -0.26, "spin–orbit": 0.0}}, {"dissociative attachment": "e⁻ + Si(OH)3(OEt) → Si(OH)3 + OEt⁻", "eV": {"ωB97M-V": 3.76, "PBE0-D3(BJ)": 3.52, "r²SCAN-D4": 3.43, "B2GP-PLYP-D3(BJ)": 3.68, "CCSD(T)": 3.75}, "agreement": "They agree on its sign, and span 0.33 eV (9% of ωB97M-V's).", "of_which_eV": {"zero-point": -0.23, "spin–orbit": 0.0}}, {"ion pair": "e⁻ + Si(OH)3(OEt) → Si(OH)3⁻ + OEt⁺ (rearranged) + e⁻", "eV": {"ωB97M-V": 10.14, "PBE0-D3(BJ)": 10.19, "r²SCAN-D4": 10.27, "B2GP-PLYP-D3(BJ)": 10.33, "CCSD(T)": 10.36}, "agreement": "They agree on its sign, and span 0.22 eV (2% of ωB97M-V's).", "of_which_eV": {"zero-point": -0.15, "spin–orbit": 0.0}}]}], "notes": ["In ωB97M-V the lowest dissociative ionisation here is e⁻ + Si(OH)3(OEt) → Si(OH)3 + OEt⁺ (rearranged) + 2 e⁻, at 11.58 eV. It's the lowest in the other methods too.", "Of the thresholds given, the lowest whose ion keeps its own bonds is e⁻ + Si(OH)3(OEt) → Si(OH)3⁺ + OEt + 2 e⁻, at 11.90 eV.", "In ωB97M-V the lowest dissociative attachment here is e⁻ + Si(OH)3(OEt) → Si(OH)3 + OEt⁻, at 3.76 eV. It's the lowest in the other methods too."]}, "structures": [{"species": "Si(OH)3(OEt)", "spin": "singlet", "starts_relaxed": {"by the learned potential": 40, "by DFT": 3}, "in_ωB97X-D3(BJ)": {"parts": [{"part": "Si", "count": 1, "Hirshfeld_charge_e": 0.56}, {"part": "OH", "count": 3, "distances_Å": {"Si–O": 1.637}, "Hirshfeld_charge_e": -0.15}, {"part": "OEt", "count": 1, "distances_Å": {"Si–O": 1.626}, "Hirshfeld_charge_e": -0.13}], "angles_degrees": {"O–Si–O": [106, 107, 115, 116]}, "zero_point_energy_eV": 3.142, "atoms_Å": "Si 0.000 0.000 0.000; O -0.286 -0.952 -1.301; H 0.440 -1.517 -1.581; O -0.195 -0.722 1.455; H -1.098 -0.806 1.776; O -1.107 1.206 -0.062; H -1.340 1.526 -0.939; C 1.915 2.458 1.263; C 2.303 1.013 0.994; O 1.559 0.453 -0.088; H 2.054 3.071 0.360; H 0.860 2.533 1.570; H 2.540 2.876 2.068; H 3.365 0.945 0.710; H 2.157 0.397 1.898"}}, {"species": "Si(OH)3(OEt)⁺", "spin": "doublet", "⟨S²⟩_in_ωB97M-V": 0.75, "starts_relaxed": {"by the learned potential": 40, "by DFT": 3}, "in_ωB97X-D3(BJ)": {"parts": [{"part": "Si", "count": 1, "Hirshfeld_charge_e": 0.66, "Hirshfeld_spin": 0.02}, {"part": "OH", "count": 2, "distances_Å": {"Si–O": 1.594}, "Hirshfeld_charge_e": -0.06, "Hirshfeld_spin": 0.01}, {"part": "OH", "count": 1, "distances_Å": {"Si–O": 1.605}, "Hirshfeld_charge_e": -0.06, "Hirshfeld_spin": 0.0}, {"part": "OEt", "count": 1, "distances_Å": {"Si–O": 1.772}, "Hirshfeld_charge_e": 0.52, "Hirshfeld_spin": 0.94}], "angles_degrees": {"O–Si–O": [100, 102, 104, 113, 114, 120]}, "zero_point_energy_eV": 3.057, "atoms_Å": "Si 0.000 0.000 0.000; O -0.050 -0.995 -1.244; H 0.204 -1.924 -1.231; O -0.003 -0.590 1.492; H -0.797 -0.882 1.954; O -0.911 1.301 -0.189; H -1.308 1.540 -1.036; C 1.951 2.473 1.450; C 2.409 0.977 1.020; O 1.638 0.674 -0.049; H 2.101 3.149 0.600; H 0.902 2.444 1.771; H 2.628 2.708 2.285; H 3.462 1.067 0.710; H 2.211 0.331 1.891"}}], "notes_on_the_results": {"doubts": ["OEt keeps 1 imaginary mode, of up to 64i cm⁻¹, which pushing the atoms that way didn't remove."]}, "run_times": ["search over shapes, conformers and spins, with the learned potential OrbMol-v2, 2 runs (13 to 15 atoms): 40 to 45 s each on 4 vCPUs (AMD EPYC).", "ωB97X-D3(BJ) relaxations of a neutral species, with its vibrations, and its single points in four functionals and with spin–orbit coupling, and its ions at that structure, its Hartree–Fock orbitals and its dipole in small fields, in PySCF (15 atoms): 490 s on 8 vCPUs (AMD EPYC).", "CCSD(T) in a quadruple-zeta basis, in PySCF, 9 runs (13 to 15 atoms): 188 to 3,924 s each on 16 vCPUs (AMD EPYC, Intel Xeon).", "search over the ions' shapes, conformers and spins, with the learned potential OrbMol-v2, 4 runs (7 to 15 atoms): 38 to 122 s each on 4 vCPUs (AMD EPYC, Intel Xeon).", "ωB97X-D3(BJ) relaxations of a cation, with its vibrations, and its single points in four functionals and with spin–orbit coupling, in PySCF (15 atoms): 847 s on 8 vCPUs (AMD EPYC).", "ωB97X-D3(BJ) relaxations of an anion, in PySCF (15 atoms): 1,157 s on 8 vCPUs (Intel Xeon).", "ωB97X-D3(BJ) relaxations of a neutral species, with its vibrations, and its single points in four functionals and with spin–orbit coupling, and its ions at that structure, its Hartree–Fock orbitals and its dipole in small fields, in PySCF, 4 runs (2 to 13 atoms): 21 to 1,006 s each on 4 vCPUs (AMD EPYC, Intel Xeon).", "ωB97X-D3(BJ) relaxations of a cation, with its vibrations, and its single points in four functionals and with spin–orbit coupling, in PySCF, 4 runs (2 to 13 atoms): 16 to 379 s each on 4 vCPUs (AMD EPYC).", "ωB97X-D3(BJ) relaxations of an anion, with its vibrations, and its single points in four functionals and with spin–orbit coupling, in PySCF, 4 runs (2 to 13 atoms): 16 to 501 s each on 4 vCPUs (AMD EPYC).", "CCSD(T) in a quadruple-zeta basis, in PySCF, 6 runs (2 to 8 atoms): 8 to 244 s each on 4 vCPUs (AMD EPYC).", "CCSD(T) in a quadruple-zeta basis, in PySCF, 3 runs (7 atoms): 31 to 303 s each on 8 vCPUs (AMD EPYC, Intel Xeon)."]}